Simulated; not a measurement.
{"formula": "La2RuGa", "space_group": "P2_1/m", "property": "plasma frequency and Fermi velocity", "method": {"name": "r²SCAN", "program": "The DFT code and BoltzTraP2 26.3.1", "known_error": "In our tests on 28 metals, its plasma frequencies missed the measured ones by 13% in the median and were mostly too high, most of all in the magnets Fe and FeSn, at 1.7 and 2.6 times the measured."}, "notes": ["BoltzTraP2 interpolated the bands from 2047 irreducible k-points. The sums over the Fermi surface are at 300 K, without spin–orbit coupling. The plasma frequency is Drude's, unscreened. All electrons are taken to have one mean free path λ, which isn't calculated. Correlations that make electrons heavier are left out."], "structure": {"cell": {"a": 6.315, "b": 3.905, "c": 8.903, "beta": 110.62}, "sites": [["La", "2e", 0.2144, 0.25, 0.4074], ["La", "2e", 0.2273, 0.25, 0.9531], ["Ru", "2e", 0.6758, 0.25, 0.7858], ["Ga", "2e", 0.6244, 0.25, 0.2843]], "relaxed_in": "r²SCAN", "starting_structure": "a calculated one from the Alexandria database"}, "values": {"plasma_frequency_eV": 3.08, "rms_fermi_velocity_1e5_m_per_s": 3.41, "resistivity_times_mean_free_path_1e-16_ohm_m2": 19.1, "lowest_plasma_frequency_eV": 2.77, "highest_plasma_frequency_eV": 3.25, "resistivity_times_mean_free_path_along_best_axis_1e-16_ohm_m2": 17.6, "resistivity_times_mean_free_path_along_worst_axis_1e-16_ohm_m2": 21.7}, "ground_state": {"method": "r²SCAN", "program": "dft", "energy_above_hull_meV_per_atom": 78, "magnetic_order": "none"}, "notes_on_the_results": {"notes": ["The plasma frequency is 3.25 eV along b, 3.21 at 6° from c and 2.77 at 6° from the normal to the bc plane, with a root mean square of 3.08. On their own k-mesh, these sums have 0.80 states per eV and atom at the Fermi level.", "The resistivity times λ is 17.6 × 10⁻¹⁶ Ω m² at 8° from c, 18.5 along b and 21.7 at 8° from the normal to the bc plane, with a harmonic mean of 19.1."]}, "run_times": {"this_property": ["r²SCAN single point with band energies, 8 runs (8 atoms, 240 k-points): from 16 s (bands at 112 k-points) to 51 s (bands at 1,023 k-points) on 16 vCPUs, summing to 3.7 min.", "BoltzTraP2, band interpolation and Boltzmann transport, 4 runs (8 atoms, 6 bands): from 3 s (112 irreducible k-points) to 17 s (2,047 irreducible k-points) on 4 vCPUs (AMD EPYC), summing to 27 s.", "Together these used 61 vCPU-minutes."]}}